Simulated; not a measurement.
{"formula": "BaSrMgS3", "space_group": "Pnma", "property": "spin–orbit splittings at the band edges", "method": {"name": "r²SCAN with spin–orbit coupling", "program": "dft", "known_error": "In our tests on 11 semiconductors with no atom heavier than tellurium, r²SCAN's split-off energies were typically 5% under the measured ones (in Carrier and Wei, arXiv:cond-mat/0403409), while its gaps are usually too narrow, and its spin splittings have had only one test against measurement (Sakano et al., arXiv:1205.3005)."}, "notes": ["The bands, and so the gap, were made self-consistent with spin–orbit coupling, with no atom moved.", "The crystal has an inversion, which with time reversal keeps every level twofold, so no band's spins are split.", "The remaining notes are on the crystal's structure and ground state.", "The gap in r²SCAN+rVV10 is typically 20 to 30% too narrow, by our tests."], "values": {"r²SCAN_gap_without_the_coupling_eV": 2.87, "r²SCAN_gap_with_the_coupling_eV": 2.86, "valence_top_at": "Γ", "conduction_bottom_at": "Γ", "valence_spin_splitting_meV": 0, "valence_spin_splitting_coefficient_α_eV_Å": 0, "conduction_spin_splitting_meV": 0, "conduction_spin_splitting_coefficient_α_eV_Å": 0}, "structure": {"cell": {"a": 8.731, "b": 4.16, "c": 17.116}, "sites": [["Ba", "4c", 0.2297, 0.25, 0.0439], ["Sr", "4c", 0.0802, 0.25, 0.7814], ["Mg", "4c", 0.1229, 0.25, 0.367], ["S", "4c", 0.0122, 0.25, 0.6005], ["S", "4c", 0.179, 0.25, 0.2287], ["S", "4c", 0.3771, 0.25, 0.4205]], "relaxed_in": "r²SCAN+rVV10", "starting_structure": "a calculated one from the Open Quantum Materials Database"}, "ground_state": {"method": "r²SCAN+rVV10", "program": "dft", "energy_above_hull_meV_per_atom": 32, "magnetic_order": "none"}, "notes_on_the_results": {"notes": ["Without the coupling, neither edge is a threefold level that lies clear of the other bands, so no split-off energy is given."]}, "run_times": {"this_property": ["r²SCAN single point (24 atoms, 16 k-points): 17 s on 4 vCPUs (AMD EPYC).", "r²SCAN single point (24 atoms, 72 k-points): 15 s on 16 vCPUs (AMD EPYC).", "r²SCAN single point with band energies (24 atoms, 16 k-points, bands at 32 k-points): 15 s on 16 vCPUs (AMD EPYC).", "r²SCAN single point with band energies, 2 runs (24 atoms, 16 k-points): 17 s (bands at 6 k-points) and 20 s (bands at 10 k-points) on 4 vCPUs (AMD EPYC).", "r²SCAN+SOC single point with band energies (24 atoms, 16 k-points, with a search for the band edges over many further k-points): 31 s on 16 vCPUs (AMD EPYC).", "Together these used 20 vCPU-minutes."]}}